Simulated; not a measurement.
{"formula": "Fe2Ni5Rh", "space_group": "Pbam", "property": "orbital make-up of the electronic states", "method": {"name": "r²SCAN, with Löwdin's projections of the states", "program": "our DFT code", "known_error": "In our tests on 61 crystals, our DFT code and VASP agreed within 0.05 eV on a centre and 1 point on a share nine times in ten, but another choice of orbitals often changes a share by 10 to 60% of itself, and typically moves a centre by 0.1 eV, or by 0.3 for an early metal's d and 0.7 for a metal's p."}, "notes": ["Our DFT code projects the states on free atoms' orbitals, made orthogonal by Löwdin's method, and our own script averages over energy, so counts and shares are approximate.", "A shell's centre is the mean energy of the middle 80% of its filled states, over all its element's atoms, and its marks are the means around their 10% and 90% points. Its count includes its share of the bonds, so a formally empty shell has one too.", "Energies are from the Fermi level, and states are counted down to −12 eV. A shell may have gaps between its marks, so its centre is a mean and needn't be a level. Weight in a distant band can pull a mark far out, and the centre too.", "Densities of states are of both spins, and are converged to about 5%, except beside narrow peaks and in dips. Those at the Fermi level are averaged over about 0.1 eV, so beside a steep edge they take in its tail.", "The rest of the states lies in shells that aren't named, such as most elements' outer s, or in no orbital, as between the atoms. Most metals' empty p shells aren't projected on, so their neighbours' counts and shares take in part of that weight.", "The remaining notes are on the crystal's structure and ground state.", "r²SCAN can give a metal moments that are too large, or that the real one lacks, and can choose the wrong order."], "caution": "The crystal's structure or ground state is in some doubt; see the notes after the results.", "values": {"filled_shells": {"Fe 3d": {"electrons_per_atom": 6.5, "centre_eV": -3.73, "lower_mark_eV": -5.5, "upper_mark_eV": -1.4}, "Ni 3d": {"electrons_per_atom": 8.8, "centre_eV": -2.39, "lower_mark_eV": -4.4, "upper_mark_eV": -1.0}, "Rh 4d": {"electrons_per_atom": 8.5, "centre_eV": -3.09, "lower_mark_eV": -5.4, "upper_mark_eV": -0.9}}, "states_at_the_fermi_level_per_eV_per_atom": 0.43, "mean_states_per_eV_per_atom_in_ranges_from_the_fermi_level": {"−1.5 to 0 eV": 1.28, "−0.3 to 0 eV": 0.38, "0 to 0.3 eV": 0.59, "0 to 1.5 eV": 0.95}, "shares_at_the_fermi_level_percent": {"Ni 3d": 60, "Fe 3d": 11, "Rh 4d": 10, "the rest": 18}, "states_at_the_fermi_level_per_eV_per_atom_of_its_element": {"Fe 3d": 0.19, "Ni 3d": 0.41, "Rh 4d": 0.35}}, "structure": {"cell": {"a": 5.073, "b": 10.128, "c": 3.54}, "sites": [["Fe", "4g", 0.2473, 0.1279, 0], ["Ni", "2b", 0, 0, 0.5], ["Ni", "4g", 0.2405, 0.8716, 0], ["Ni", "4h", 0.0066, 0.2478, 0.5], ["Rh", "2d", 0, 0.5, 0.5]], "relaxed_in": "r²SCAN", "starting_structure": "a calculated one from the Alexandria database"}, "ground_state": {"method": "r²SCAN", "program": "our DFT code", "energy_above_hull_meV_per_atom": 0, "magnetic_order": "ferromagnetic"}, "notes_on_the_results": {"notes": ["Within 1.5 eV of the Fermi level the density of states, per eV and atom and averaged over about 0.1 eV, is highest (2.90) at the lower end of that range. Within 1.5 eV of the Fermi level it is lowest (0.37) at −0.15 eV.", "The remaining notes are on the crystal's structure and ground state.", "The ground state leaves out spin–orbit coupling, which is strong on Rh, and can change or remove the moments, and with them the order and any gap."]}, "run_times": {"this_property": ["Our DFT code, r²SCAN single point with density of states (16 atoms, 280 k-points, 1,729-point k-mesh for the density of states, spin-polarised): 1.9 min on 16 vCPUs (AMD EPYC)."]}}